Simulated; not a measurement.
{"formula": "Hf2N2S", "space_group": "Immm", "property": "point defect", "of": {"defect": "O on N's site"}, "method": {"name": "r²SCAN supercell at one k-point, searched from several starting structures in PBEsol, relaxed in VASP, given its energies by single points in our DFT code, corrected for its size, and set against HSE06's band edges", "program": "VASP 6.6.1 for the supercells' structures, with our DFT code for their energies, our DFT code for the band edges and the permittivity, and pydefect 0.10.1 for the correction", "known_error": "Twenty donors' levels were 0.15 eV from measured ones on average, but the seven deeper than 0.1 eV were 0.4 off and the worst 1.4; formation energies were 0.5 eV off for Schottky and Frenkel pairs, nearly all in halides, and a like calculation of neutral oxygen vacancies was 0.8 eV off. All those tests but the oxygen vacancies' had VASP's energies for the supercells, and not our DFT code's. The cells weren't relaxed again in our DFT code, which would usually change the energies only slightly."}, "notes": ["Charges from +1 to −1 were calculated, in a supercell of 60 atoms whose images lie 10.7 Å apart. There, at one mean-value k-point, away from Γ, VASP relaxed ten defect structures with PBEsol, and then, with r²SCAN, the best at each charge that the defect held. A relaxation stops, often at its first step in the second functional, once it is predicted to gain under 4 meV more in the first or 8 meV in the second, and that gain is counted. One that runs out of steps may have up to 50 meV left. The size correction (after Kumagai and Oba) uses a static permittivity of 11 to 45 by axis.", "The remaining notes are on the crystal's structure and ground state.", "A real form can lie above another if it is made at high pressure or temperature. DFT can also misrank two forms, as r²SCAN puts rutile above anatase, and hcp Co above bcc.", "The gap in r²SCAN is typically 20 to 30% too narrow, by our tests."], "caution": "Some of these results are doubtful; see the notes after them.", "structure": {"cell": {"a": 3.504, "b": 4.13, "c": 11.454}, "sites": [["Hf", "4i", 0, 0, 0.174], ["N", "4j", 0.5, 0, 0.2786], ["S", "2b", 0, 0.5, 0.5]], "relaxed_in": "r²SCAN", "starting_structure": "a calculated one from the Materials Project"}, "values": {"host_band_gap_eV": 3.2, "stable_charges": [1, 0], "further_charges_may_be_stable": true, "transition_levels": [{"charges": "+1/0", "above_valence_band_eV": 3.19, "below_conduction_band_eV": 0.01, "kind": "shallow donor"}], "formation_energy_with_fermi_level_at_valence_band_top_eV": {"+1": -1.88, "0": 1.31}, "formation_energy_with_fermi_level_in_mid_gap_eV": -0.28, "growth_for_these_energies": {"favours_the_defect": "most", "chemical_potentials_from_elements_at_0_K_eV": {"O": -5.05, "N": -2.54}, "in_equilibrium_with": ["solid HfO₂ from the Materials Project", "solid HfS from the Materials Project"]}}, "ground_state": {"method": "r²SCAN", "program": "our DFT code", "energy_above_hull_meV_per_atom": 44, "magnetic_order": "none"}, "notes_on_the_results": {"notes": ["Aligned by the mean electrostatic potential, HSE06's valence-band top lies 0.43 eV below r²SCAN's, and its conduction-band bottom 0.27 eV above r²SCAN's, whose gap is 2.51 eV with the supercell's settings. These values leave out spin–orbit coupling, which hardly changes the ground state's gap. Unless it is said below, a deep level stays put while those edges move, so its depth changes by that edge's shift.", "The formation energies and levels are from single points in our DFT code with r²SCAN, at the same k-point, on the structures that VASP relaxed: the perfect cell's and the defect's at charges of +1 and −1. The elements' energies are our DFT code's too, as the chemical potentials are. The structures, the spins, the orbitals that decide which states count and the band masses are VASP's. So are r²SCAN's own gap and band edges above.", "The level (+1/0) is shallow: no deeper state of its electron was found by a search that began in PBEsol, and a hydrogen-like model with a calculated band mass of 0.5 free-electron masses binds it by roughly 0.014 eV.", "At a charge of +1, it has 4 Hf at 2.17 to 2.21 Å, where N had 4 Hf at 2.13 Å.", "At a charge of −1 the extra electrons spread widely from each of the search's usual starting structures that settled in PBEsol, whose conduction band lies too low. So four distorted starting structures were relaxed again at a k-point where that band lies 0.29 eV higher. None gave a settled structure with those electrons localised in the gap. A DX centre isn't ruled out.", "With the Fermi level at the valence-band top, the formation energy is 4.69 eV at a charge of −1. By these runs that charge is never stable, and in a larger cell the defect may not keep it.", "N₂ and O₂ are taken as no richer than at 1000 K and 1 bar, and all else is at 0 K. With the Fermi level less than 1.88 eV above the valence-band top its energy is below zero, so it would form until it had pushed the Fermi level back.", "Only the nearest neighbours are listed, so longer bonds may be left out. HSE06 often makes so wide a gap too narrow, by a few tenths of an eV or, in the widest, by over 2 eV, so levels may lie further from one edge or both than is given, and one just inside the true gap may be missed. The edges' error also passes into the formation energies of charged states, and of those with a shallow or localised carrier.", "The remaining notes are on the crystal's structure and ground state.", "The crystal lies 44 meV per atom above another structure of this formula, one built by analogy with a form of Zr₂N₂S, in space group P6_3/mmc."]}, "run_times": {"this_property": ["Our DFT code, r²SCAN single point (5 atoms, 144 k-points): 6 s on 4 vCPUs (AMD EPYC).", "Our DFT code, HSE06 single point with band energies (5 atoms, 144 k-points, bands at 3 k-points): 44 s on 16 vCPUs (AMD EPYC).", "Our DFT code, r²SCAN single point with band energies (5 atoms, 243 k-points, bands at 4 k-points): 6 s on 4 vCPUs (AMD EPYC).", "Our DFT code, r²SCAN DFPT Γ-point phonons, permittivity and Born charges with their ground state (5 atoms, 200 k-points, further k-points of its own for the field's response): 25 s on 16 vCPUs (AMD EPYC).", "pydefect, finite-size charge corrections, 11 runs: 2 to 3 s each on 4 vCPUs (AMD EPYC), summing to 26 s.", "Our DFT code, r²SCAN single point, 3 runs (60 atoms, 1 k-point): from 26 s to 58 s (both of those: charged cell) on 4 vCPUs (Intel Xeon), summing to 2.0 min.", "Its runs, timed or not, include those on the perfect crystal, and any on an element, but not those behind its hull of competing phases."]}}